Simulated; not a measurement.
{"formula": "YZr2N3", "space_group": "I4/mmm", "property": "electron–phonon coupling and superconductivity", "method": {"name": "Harmonic phonons and their coupling to the electrons by linear response in r²SCAN, without spin–orbit coupling, and then the isotropic Eliashberg equations, with an assumed μ* of 0.13, the conventional value (arXiv:cond-mat/9604124), which we take at the phonons' root mean square energy", "program": "dft", "known_error": "In our tests on 39 superconductors it gave 0.3 to 5.5 times the measured transition temperature, and typically 1.3 times, on 20 its λ was typically 1.5 times the value inferred from experiment, and a few metals that hardly superconduct, or don't, got transitions of up to 12 K."}, "notes": ["The mesh of phonons stands for a supercell 14 Å wide. The electrons' smearing of 0.4 eV, with which the phonons were calculated, can hide a weak charge-density wave. For the sums over the Fermi surface, the phonons and their coupling were interpolated onto a much denser mesh.", "Our own script gets the gap at 0 K, which is Δ and not 2Δ, from the isotropic transition by Mitrović's fit, the coherence length from that gap, and the penetration depth from λ and the plasma energy, as means over directions for a crystal without defects."], "values": {"electron_phonon_coupling_lambda": 0.7, "lambda_by_the_element_that_moves": {"Y": 0.1, "Zr": 0.35, "N": 0.25}, "three_lowest_branches_share_of_lambda_percent": 30, "most_strongly_coupled_share_of_the_zone_that_gives_half_of_lambda_percent": 36, "superconducting_temperature_K": 8.2, "superconducting_temperature_at_other_mu_star_K": {"0.10": 11, "0.16": 5.8}, "superconducting_temperature_anisotropic_K": 8.4, "superconducting_temperature_by_mcmillans_formula_K": 9.1, "superconducting_temperature_by_allen_and_dynes_formula_K": 9.4, "superconducting_gap_meV": 1.3, "gap_spread_percent": 38, "london_penetration_depth_nm": 41, "coherence_length_nm": 85, "sommerfeld_coefficient_with_phonon_enhancement_mJ_per_K2_per_mol_of_formula_units": 6.0, "states_of_both_spins_at_fermi_level_per_eV_per_atom": 0.25, "plasma_energy_eV": 6.3, "root_mean_square_fermi_speed_1e6_m_per_s": 0.88, "coupling_weighted_logarithmic_mean_phonon_energy_meV": 29, "coupling_weighted_root_mean_square_phonon_energy_meV": 37, "lambda_times_mean_square_phonon_energy_meV2": 960, "phonon_energy_below_which_half_of_lambda_lies_meV": 25, "highest_phonon_energy_meV": 74}, "structure": {"cell": {"a": 3.313, "c": 13.997}, "sites": [["Y", "2a", 0, 0, 0], ["Zr", "4e", 0, 0, 0.332], ["N", "2b", 0, 0, 0.5], ["N", "4e", 0, 0, 0.1712]], "relaxed_in": "r²SCAN", "starting_structure": "a calculated one from the Alexandria database"}, "ground_state": {"method": "r²SCAN", "program": "dft", "energy_above_hull_meV_per_atom": 46, "magnetic_order": "none"}, "notes_on_the_results": {"notes": ["The anisotropic transition temperature is from equations that let the gap vary over the Fermi surface, and follow the density of states away from the Fermi level. At a quarter of that temperature, the middle 90% of the states at the Fermi level have gaps of 1.05 to 1.54 meV, a spread of 38% of their mean.", "With an eighth of the points on the mesh for the Fermi surface, λ comes out within 1%, and the transition 0.2 K lower. The full mesh's density of states is within 3% of the converged one. The phonons' own mesh wasn't refined. The phonons were calculated directly at none of the wavevectors that would double the primitive cell, so an instability there could be missed."]}, "run_times": {"this_property": ["r²SCAN single point, 2 runs (6 atoms): 5 s (147 k-points) and 5 s (1,125 k-points) on 4 vCPUs.", "r²SCAN relaxation, 2 runs (6 atoms, 4 steps): 5 s (512 k-points) and 9 s (1,125 k-points) on 4 vCPUs.", "r²SCAN DFPT electron–phonon coupling with its ground state, Boltzmann resistivity and Eliashberg equations (6 atoms, 200 k-points, 25-point q-mesh, 5,400-point fine k- and q-mesh): 24 min on 16 vCPUs (AMD EPYC).", "Together these used 6.4 vCPU-hours."]}}